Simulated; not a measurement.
{"formula": "AgNi2CoF8", "space_group": "Cmmm", "property": "core-level shift in X-ray photoemission", "of": {"line": "Ni 2p", "reference": "NiAl, in space group 221"}, "method": {"name": "r²SCAN without a U or spin–orbit coupling, with a core electron lifted to the Fermi level on one atom in a supercell of 48 atoms, and the valence electrons relaxed (ΔSCF). Our own script subtracts the reference crystal's result", "program": "VASP 6.6.1", "known_error": "Our only tests on magnets were ten lines of Fe, Co, Ni, NiO, Co₃Sn₂S₂, CuBi₂O₄ and VN (to which r²SCAN gives moments), of which divalent Cu's lay 1.5 eV below the measured one, and the others from 0.7 below to 0.4 above, while in ionic oxides without moments most lines were about 1 eV too high."}, "notes": ["A positive shift is a higher binding energy than the reference's. The initial-state part is from the level's depth in the ground state, and the screening part is positive where the hole is screened less well than in the reference. Satellites, vibrations and surfaces are left out.", "The level's depth is from the crystal's own cell, and the screening part from two runs of the supercell with the same settings, with the hole and without. There the hole's atom is a species of its own, and the others may have softer PAW files.", "The reference was calculated at its measured structure.", "The remaining notes are on the crystal's structure and ground state.", "r²SCAN+U can choose the wrong magnetic order, or give one to a crystal that really has none."], "caution": "Some of these results are doubtful; see the notes after them.", "values": {"binding_energy_shift_eV": null, "counted_from": "the Fermi level", "reference_counted_from": "the Fermi level"}, "structure": {"cell": {"a": 6.67, "b": 6.694, "c": 6.491}, "sites": [["Ag", "2a", 0, 0, 0], ["Ni", "4l", 0, 0.5, 0.2586], ["Co", "2d", 0, 0, 0.5], ["F", "4g", 0.3169, 0, 0], ["F", "4h", 0.3048, 0, 0.5], ["F", "8n", 0, 0.2067, 0.2769]], "relaxed_in": "r²SCAN+U (U = 2.4 eV on Ni and 2.3 eV on Co)", "starting_structure": "a calculated one from the Alexandria database"}, "ground_state": {"method": "r²SCAN+U", "program": "our DFT code", "energy_above_hull_meV_per_atom": 36, "magnetic_order": "ferrimagnetic"}, "notes_on_the_results": {"notes": ["A magnetic oxide or halide that has no gap here may be a false metal, whose orbitals can rearrange throughout the supercell once the hole lowers the symmetry, and so make the hole too cheap. In a cell of 24 atoms a hole's cost differs by 0.22 eV, for that reason or another, so these numbers aren't counted as this crystal's values.", "These are the figures that aren't counted. Ni: 853.00 eV, which is 0.20 higher than in NiAl: −0.28 from the level's depth in the ground state, and +0.48 from the screening of the hole.", "The spins were started in the crystal's ferrimagnetic order, but without its U. The reference, NiAl, is calculated with no moments allowed, so any shift includes what the moments themselves do. The calculated moment on Ni, if it is real, would split the line into a multiplet. That is left out, since the level is averaged over both spins, so a spectrum's tallest peak may lie elsewhere. The hole changes its atom's valence moment from 1.7 to 0.7 μB. A real line then has satellites, and this is the energy of its best screened part.", "Its ground state has a gap, but any that it has in VASP's r²SCAN is too narrow to be told from none on this mesh, so it is treated as a metal.", "The remaining notes are on the crystal's structure and ground state.", "The crystal has moments on Ag, which has no U, and in our tests on such compounds so narrow a gap in r²SCAN+U was typically a seventh of HSE06's."]}, "run_times": {"this_property": ["VASP, r²SCAN ground state with its core levels, 2 runs: 33 s (2 atoms, 8,788 k-points) and 16 min (12 atoms, 640 k-points, spin-polarised) on 16 vCPUs (Intel Xeon).", "VASP, r²SCAN ΔSCF core-level binding energy from a ground state and a core-hole run, 3 runs: from 3.7 min (32 atoms, 4×4×4 k-mesh) to 2.0 h (48 atoms, 4×4×4 k-mesh, spin-polarised) on 16 vCPUs, summing to 2.7 h.", "Together these used 48 vCPU-hours.", "Its runs, timed or not, include those on its reference."]}}